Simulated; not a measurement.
{"formula": "BaBiO3", "space_group": "Pm-3m", "property": "electron–phonon coupling and superconductivity", "method": {"name": "An attempt at harmonic phonons and their coupling to the electrons by linear response in PBEsol, with spin–orbit coupling", "program": "dft", "known_error": "In our tests on 11 heavy superconductors it gave 0.4 to 3.4 times the measured transition temperatures, and typically 0.8 times."}, "notes": ["The second relaxation has no spin–orbit coupling.", "It's in PBEsol since we don't run r²SCAN's linear response with spin–orbit coupling."], "caution": "The crystal's structure or ground state is in some doubt; see the notes after the results.", "structure": {"cell": {"a": 4.369}, "sites": [["Ba", "1a", 0, 0, 0], ["Bi", "1b", 0.5, 0.5, 0.5], ["O", "3c", 0, 0.5, 0.5]], "relaxed_in": "r²SCAN", "starting_structure": "a calculated one from the Materials Project"}, "values": {"electron_phonon_coupling_lambda": null, "superconducting_temperature_K": null}, "ground_state": {"method": "r²SCAN", "program": "dft", "energy_above_hull_meV_per_atom": 27, "magnetic_order": "none"}, "notes_on_the_results": {"notes": ["No value is given. In PBEsol it has an imaginary harmonic phonon, of 12.1i meV at q = (0.33, 0.33, 0.33) in the reciprocal axes of the cell that is given. The crystal may distort, or be held by its atoms' own motion, or the functional may be wrong. In that phonon, O has 100% of the atoms' mean square displacement. Of the mean square motion between O and its nearest neighbours (Bi), nearly all is across the bonds. For the linear response, the crystal was first relaxed again in PBEsol, where its volume is 1.0% smaller.", "The remaining notes are on the crystal's structure and ground state.", "The crystal lies 27 meV per atom above another structure of this formula, a measured one (COD 2100570) in space group C2/m.", "By the formula's charges, its Bi has a partly filled s shell, so in the real crystal those ions may split into two valences and open a gap. In our tests BaBiO₃, SrBiO₃ and BiO₂ were metals with one Bi site, but had gaps in lower forms with two."]}, "run_times": {"this_property": ["PBEsol single point, 2 runs (5 atoms): 5 s (108 k-points) and 7 s (1,024 k-points) on 4 vCPUs (AMD EPYC).", "PBEsol relaxation (5 atoms, 500 k-points, 4 steps): 6 s on 4 vCPUs (AMD EPYC).", "PBEsol+SOC DFPT electron–phonon coupling with its ground state, Boltzmann resistivity and Eliashberg equations, stopped early after an imaginary phonon (5 atoms, 9×9×9 k-mesh, 3×3×3 q-mesh): 2.1 min on 60 vCPUs (Intel Xeon).", "Together these used 2.2 vCPU-hours."]}}